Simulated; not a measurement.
{"formula": "MgAu2Zn", "space_group": "P4/mmm", "property": "optical response and colour of a metal", "method": {"name": "r²SCAN", "program": "dft", "known_error": "In our tests on 21 metals, its reflectance near 633 nm missed the measured one by 4 percentage points in the median, but by 19 to 28 in copper, TiN and AuAl₂, and in an earlier test by 38 in VN."}, "notes": ["The spectrum is that of independent particles, without local fields or spin–orbit coupling. The free electrons' damping isn't calculated, but taken as 0.1 eV. The transitions between bands are smeared by 0.1 eV, and their lifetimes, which would smooth peaks and dips, are left out.", "A reflectance is a flat surface's at normal incidence, and the colour is that of its mirror reflection in daylight. They and ε are means over polarisations. The film is free-standing and has that mean ε, and the sunlight is AM1.5G. The sphere is far smaller than the wavelength, and a value for a range is a mean over photon energy.", "r²SCAN puts the filled d bands of Au too high, so any transitions from them begin too low, in a true metal by some tenths of an eV.", "The lowest plasmon is taken as the first energy at which ε₁ rises through zero with an ε₂ under 2, or under 5 if that zero is sharp."], "caution": "The crystal's structure or ground state is in some doubt; see the notes after the results.", "structure": {"cell": {"a": 3.238, "c": 6.297}, "sites": [["Mg", "1a", 0, 0, 0], ["Au", "2h", 0.5, 0.5, 0.2608], ["Zn", "1b", 0, 0, 0.5]], "relaxed_in": "r²SCAN", "starting_structure": "a calculated one from the Open Quantum Materials Database"}, "values": {"unscreened_plasma_energy_of_free_electrons_eV": 8.55, "least_unscreened_plasma_energy_over_polarisations_eV": 8.33, "polarisation_of_plasmon_and_onset": "none, as they are those of the mean ε", "lowest_plasmon_eV": null, "interband_onset_eV": null, "reflectance_percent": {"450 nm": 83, "550 nm": 81, "633 nm": 75, "650 nm": 75}, "permittivity_at_633_nm": {"ε1": -21, "ε2": 25}, "interband_ε2": {"0.5 eV": 32, "0.75 eV": 20, "1 eV": 23, "1.25 eV": 22, "1.5 eV": 25, "2 eV": 24, "3 eV": 4.4, "5 eV": 3.1}, "plasmonic_quality_−ε1/ε2_at_633_nm": 0.85, "colour_CIELAB": {"L*": 92, "a*": -3, "b*": -2, "C*": 4}, "sunlight_absorbed_by_an_opaque_piece_percent": 19, "daylight_through_a_10_nm_film_percent": 17, "width_of_hyperbolic_range_eV": 0.0, "absorption_of_a_small_sphere_in_water_um2_per_um3": {"400 to 700 nm": 8.7, "700 to 1350 nm": 2.9}, "mean_interband_ε2_from_800_to_2500_nm": 22}, "ground_state": {"method": "r²SCAN", "program": "dft", "energy_above_hull_meV_per_atom": 6, "magnetic_order": "none"}, "notes_on_the_results": {"notes": ["The free electrons' plasma energy is 8.55 eV (8.7 across c and 8.3 along c). The mean ε₁ first rises through zero at 7.43 eV, but with an ε₂ of 2.7 that is too damped to count as a plasmon. With such a loss a zero counts only if its width is under a fifth of its energy, and this one's width is more than that energy. The mean ε has no plasmon up to 21 eV.", "Up to 8 eV, the mean ε₂ of the transitions between bands has local peaks of 28 at 1.6 eV and 3.5 at 5.3 eV. It is already over 1 at 0.3 eV, the lowest energy that is looked at, so no onset is given.", "At 633 nm, depending on the polarisation, it reflects 76% across c and 72% along c, a contrast of 5 points by the unrounded values.", "Between 0.5 and 5 eV, a small sphere of it in water absorbs with its most prominent peak at 4.20 eV, where its cross-section for each volume is 184 μm² per μm³ and ε is −3.2 + 2.4i for the polarisation that absorbs most. The sphere's plasmon needs ε₁ near −3.5 and a small ε₂.", "From 7.16 eV to 7.74 eV, ε₁ is negative for one polarisation and positive for another. But to count as hyperbolic it has to be larger in size than ε₂ in both, and no such range is 0.05 eV wide. Within that stretch it comes nearest at 7.33 eV, where ε is −0.14 + 2.8i across c and 0.13 + 2.6i along c.", "The remaining notes are on the crystal's structure and ground state.", "The crystal lies 6 meV per atom above another structure of this formula, one from OQMD in space group P6_3/mmc."]}, "run_times": {"this_property": ["r²SCAN single point with independent-particle optics (4 atoms, 968 k-points, 484-point k-mesh for the optics, 52 bands, k·p interpolation between the k-points): 24 s on 4 vCPUs (AMD EPYC)."]}}